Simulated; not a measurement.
{"formula": "TaW", "space_group": "P2_1/m", "property": "orbital make-up of the electronic states", "method": {"name": "r²SCAN, with Löwdin's projections of the states", "program": "our DFT code", "known_error": "In our tests on 61 crystals, our DFT code and VASP agreed within 0.05 eV on a centre and 1 point on a share nine times in ten, but another choice of orbitals often changes a share by 10 to 60% of itself, and typically moves a centre by 0.1 eV, or by 0.3 for an early metal's d and 0.7 for a metal's p."}, "notes": ["Our DFT code projects the states on free atoms' orbitals, made orthogonal by Löwdin's method, and our own script averages over energy, so counts and shares are approximate.", "A shell's centre is the mean energy of the middle 80% of its filled states, over all its element's atoms, and its marks are the means around their 10% and 90% points. Its count includes its share of the bonds, so a formally empty shell has one too.", "Energies are from the Fermi level, and states are counted down to −17 eV. A shell may have gaps between its marks, so its centre is a mean and needn't be a level. Weight in a distant band can pull a mark far out, and the centre too.", "Densities of states are of both spins, and are converged to about 5%, except beside narrow peaks and in dips. Those at the Fermi level are averaged over about 0.1 eV, so beside a steep edge they take in its tail.", "The rest of the states lies in shells that aren't named, such as most elements' outer s, or in no orbital, as between the atoms. Most metals' empty p shells aren't projected on, so their neighbours' counts and shares take in part of that weight.", "These states are calculated without spin–orbit coupling, which would split Ta 5d and W 5d."], "structure": {"cell": {"a": 2.82, "b": 4.554, "c": 5.325, "beta": 100.76}, "sites": [["Ta", "2e", 0.1326, 0.25, 0.373], ["W", "2e", 0.6193, 0.25, 0.8777]], "relaxed_in": "r²SCAN", "starting_structure": "a calculated one from the Alexandria database"}, "values": {"filled_shells": {"Ta 5d": {"electrons_per_atom": 4.0, "centre_eV": -2.07, "lower_mark_eV": -4.4, "upper_mark_eV": -0.4}, "W 5d": {"electrons_per_atom": 5.0, "centre_eV": -2.27, "lower_mark_eV": -4.3, "upper_mark_eV": -0.6}}, "states_at_the_fermi_level_per_eV_per_atom": 0.77, "mean_states_per_eV_per_atom_in_ranges_from_the_fermi_level": {"−1.5 to 0 eV": 1.2, "−0.3 to 0 eV": 0.9, "0 to 0.3 eV": 0.6, "0 to 1.5 eV": 0.4}, "shares_at_the_fermi_level_percent": {"Ta 5d": 50, "W 5d": 35, "the rest": 15}, "states_at_the_fermi_level_per_eV_per_atom_of_its_element": {"Ta 5d": 0.78, "W 5d": 0.53}}, "ground_state": {"method": "r²SCAN", "program": "our DFT code", "energy_above_hull_meV_per_atom": 40, "magnetic_order": "none"}, "notes_on_the_results": {"notes": ["Within 1.5 eV of the Fermi level the density of states, per eV and atom and averaged over about 0.1 eV, is highest (1.53) at −0.85 eV. It stays above half of that from −2.53 to +0.03 eV, which reaches beyond those 1.5 eV. Within 1.5 eV of the Fermi level it is lowest (0.30) at +0.65 eV.", "The remaining notes are on the crystal's structure and ground state.", "The crystal lies 40 meV per atom above another structure of this formula, one from OQMD in space group Imma."]}, "run_times": {"this_property": ["Our DFT code, r²SCAN single point with density of states (4 atoms, 728 k-points, 4,680-point k-mesh for the density of states): 15 s on 16 vCPUs (AMD EPYC)."]}}